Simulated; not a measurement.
{"formula": "La3Fe2Ru4", "space_group": "P-1", "property": "orbital make-up of the electronic states", "method": {"name": "r²SCAN, with Löwdin's projections of the states", "program": "our DFT code", "known_error": "In our tests on 61 crystals, our DFT code and VASP agreed within 0.05 eV on a centre and 1 point on a share nine times in ten, but another choice of orbitals often changes a share by 10 to 60% of itself, and typically moves a centre by 0.1 eV, or by 0.3 for an early metal's d and 0.7 for a metal's p."}, "notes": ["Our DFT code projects the states on free atoms' orbitals, made orthogonal by Löwdin's method, and our own script averages over energy, so counts and shares are approximate.", "A shell's centre is the mean energy of the middle 80% of its filled states, over all its element's atoms, and its marks are the means around their 10% and 90% points. Its count includes its share of the bonds, so a formally empty shell has one too.", "Energies are from the Fermi level, and states are counted down to −12 eV, or −17 for La 5d. A shell may have gaps between its marks, so its centre is a mean and needn't be a level. Weight in a distant band can pull a mark far out, and the centre too.", "Densities of states are of both spins, and are converged to about 5%, except beside narrow peaks and in dips. Those at the Fermi level are averaged over about 0.1 eV, so beside a steep edge they take in its tail.", "The rest of the states lies in shells that aren't named, such as most elements' outer s, or in no orbital, as between the atoms. Most metals' empty p shells aren't projected on, so their neighbours' counts and shares take in part of that weight.", "The d shell of La is wide enough to take in part of the neighbours' states, so its weight in the filled states and at the Fermi level can be too high.", "The f shell of La is empty in the free atom, so its count is mixed in from other states, and its weight in the filled states and at the Fermi level depends much on the projection.", "The remaining notes are on the crystal's structure and ground state.", "r²SCAN puts the magnetic metals Cr, Fe and Co too low in energy beside many of their compounds, so one that has been made can seem unstable, most of all where that element is among its competing phases.", "r²SCAN can give a metal moments that are too large, or that the real one lacks, and can choose the wrong order."], "caution": "The crystal's structure or ground state is in some doubt; see the notes after the results.", "structure": {"cell": {"a": 5.213, "b": 5.284, "c": 13.805, "alpha": 85.31, "beta": 86.78, "gamma": 62.04}, "sites": [["La", "2i", 0.1437, 0.1688, 0.21], ["La", "2i", 0.166, 0.1707, 0.4585], ["La", "2i", 0.4893, 0.4987, 0.1263], ["Fe", "1a", 0, 0, 0], ["Fe", "1d", 0.5, 0, 0], ["Fe", "2i", 0.3475, 0.3308, 0.6665], ["Ru", "1c", 0, 0.5, 0], ["Ru", "1h", 0.5, 0.5, 0.5], ["Ru", "2i", 0.1512, 0.6705, 0.3317], ["Ru", "2i", 0.1961, 0.1531, 0.8392], ["Ru", "2i", 0.3454, 0.8322, 0.6663]], "relaxed_in": "r²SCAN", "starting_structure": "a guess, made by putting other elements into another crystal's structure, and relaxing or resizing it with learned potentials"}, "values": {"filled_shells": {"La 5d": {"electrons_per_atom": 2.4, "centre_eV": -2.3, "lower_mark_eV": -4.6, "upper_mark_eV": -0.5}, "La 4f": {"electrons_per_atom": 0.2, "centre_eV": -1.49, "lower_mark_eV": -3.3, "upper_mark_eV": -0.3}, "Fe 3d": {"electrons_per_atom": 6.5, "centre_eV": -2.96, "lower_mark_eV": -4.2, "upper_mark_eV": -0.8}, "Ru 4d": {"electrons_per_atom": 7.3, "centre_eV": -1.96, "lower_mark_eV": -3.7, "upper_mark_eV": -0.5}}, "states_at_the_fermi_level_per_eV_per_atom": 0.86, "mean_states_per_eV_per_atom_in_ranges_from_the_fermi_level": {"−1.5 to 0 eV": 1.29, "−0.3 to 0 eV": 0.99, "0 to 0.3 eV": 0.76, "0 to 1.5 eV": 0.83}, "shares_at_the_fermi_level_percent": {"Ru 4d": 55, "Fe 3d": 16, "La 5d": 15, "La 4f": 3, "the rest": 11}, "states_at_the_fermi_level_per_eV_per_atom_of_its_element": {"La 5d": 0.4, "La 4f": 0.071, "Fe 3d": 0.62, "Ru 4d": 1.08}}, "ground_state": {"method": "r²SCAN", "program": "our DFT code", "energy_above_hull_meV_per_atom": 75, "magnetic_order": "antiferromagnetic", "kind_of_order_is_decided_in_this_method": false}, "notes_on_the_results": {"notes": ["Within 1.5 eV of the Fermi level the density of states, per eV and atom and averaged over about 0.1 eV, is highest (1.60) at −1.20 eV. Within 1.5 eV of the Fermi level it is lowest (0.71) at +0.25 eV.", "The remaining notes are on the crystal's structure and ground state.", "The magnetic order is undecided, since the lowest states are too close to rank with confidence."]}, "run_times": {"this_property": ["Our DFT code, r²SCAN single point with density of states (36 atoms, 192 k-points, 588-point k-mesh for the density of states, spin-polarised): 24 min on 32 vCPUs (Intel Xeon)."]}}